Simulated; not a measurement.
{"formula": "CsLiUBr6", "space_group": "P-31c", "property": "effective masses", "method": {"name": "r²SCAN+U without spin–orbit coupling or phonons, as the bare bands' conductivity masses, averaged over each edge's carriers at 300 K", "program": "The DFT code and BoltzTraP2 26.3.1"}, "notes": ["A carrier's mass is the harmonic mean over directions.", "The distance to the next band is the least at one k-point, among the states within 0.1 eV of the edge.", "A density-of-states mass is that of one band with both spins which would hold as many carriers.", "Spin–orbit coupling splits a degenerate valence top, and can make the holes' density-of-states mass lighter.", "The moments are held in their order, which a real crystal may have lost at 300 K. Another order, even of nearly the same energy, can halve or double a heavy mass.", "Values are capped at 50 mₑ. A heavier mass is only rough, and the interpolation's noise can make it far too light.", "These masses can depend strongly on the U, and with the same U two codes differed by a quarter in one of our tests. Real carriers in such a crystal may hop as small polarons, which are left out.", "In reality an actinide's 5f bands are much changed by spin–orbit coupling and by correlation, which are left out, so the figures for any edge that is made of them are only a rough guide.", "Coordinates of k are in the reciprocal axes of the conventional cell.", "The remaining notes are on the crystal's structure and ground state.", "The ground state's moments on uranium are the spins alone, without the orbital moments that spin–orbit coupling brings. The real moments on uranium, and their order, may be quite different, or they may vanish.", "In our tests on UO₂, CeO₂ and CeF₃, the gap in r²SCAN+U was about 1 to 3 eV too narrow (against the measured gaps in Chen and Kaltsoyannis, J. Phys. Chem. C 126, 11426, 2022; Lukens et al., Chemical Science, 2023; and Itoh et al., Journal of Luminescence, 2009).", "With spin–orbit coupling a gap in r²SCAN+U is usually too narrow, so it needn't be nearer the real one than the gap without.", "r²SCAN+U can choose the wrong magnetic order, or give one to a crystal that really has none."], "caution": "Some of these results are doubtful; see the notes after them.", "values": {"electron_mass_mₑ": 27, "electron_masses_by_direction_mₑ": {"in the ab plane": 18, "along c": "over 50"}, "electron_density_of_states_mass_mₑ": 13, "effective_density_of_conduction_states_at_300_K_per_cm3": 1.2e+21, "conduction_bottom_at": "M", "distance_to_the_next_conduction_band_of_its_spin_eV": 0.0, "distance_to_the_conduction_bottom_of_the_other_spin_eV": 1.01, "hole_mass_mₑ": 18, "hole_masses_by_direction_mₑ": {"in the ab plane": 12, "along c": "over 50"}, "hole_density_of_states_mass_mₑ": 11, "effective_density_of_valence_states_at_300_K_per_cm3": 9.4e+20, "valence_top_at": "near k = (0.61, −0.28, 0.22)", "distance_to_the_next_valence_band_of_its_spin_eV": 0.0, "distance_to_the_valence_top_of_the_other_spin_eV": 0.83}, "structure": {"cell": {"a": 7.141, "c": 16.59}, "sites": [["Cs", "2b", 0, 0, 0], ["Li", "2c", "1/3", "2/3", 0.25], ["U", "2d", "2/3", "1/3", 0.25], ["Br", "12i", -0.0016, 0.3654, 0.6526]], "relaxed_in": "r²SCAN+U (U = 1 eV on uranium)", "starting_structure": "a calculated one from the Alexandria database"}, "ground_state": {"method": "r²SCAN+U", "program": "dft", "energy_above_hull_meV_per_atom": 27, "magnetic_order": "ferromagnetic", "kind_of_order_is_decided_in_this_method": false}, "notes_on_the_results": {"notes": ["Electrons, whose edge lies at M: 18.2 mₑ in the ab plane and 310 along c, with a harmonic mean of 26.5. Their density-of-states mass, that of one band with both spins which would hold as many carriers as all their valleys do, is 12.9 mₑ. At the edge's own wavevector, the next band of its spin lies 0.02 eV higher. Among the states within 0.1 eV of the edge, that vertical distance falls to zero. The other spin's edge lies about 1.01 eV higher.", "Holes, whose edge lies at a point near k = (0.61, −0.28, 0.22): 12.0 mₑ in the ab plane and 210 along c, with a harmonic mean of 17.5. Their density-of-states mass, that of one band with both spins which would hold as many carriers as all their valleys do, is 11.2 mₑ. Two bands of one spin meet at the edge, to within 5 meV. The other spin's edge lies about 0.83 eV lower.", "The gap of these bands, 1.78 eV, is well under HSE06's, 3.13, so their edges may be other states than the real ones, or have other shapes.", "The remaining notes are on the crystal's structure and ground state.", "The magnetic order is undecided, since the lowest states are too close to rank with confidence. The spins lie 7.1 Å or more apart and hardly couple, so they would be paramagnetic at all but the lowest temperatures."], "on_the_method": {"known_error": "We have no test on magnets or on bands as narrow as its electrons' and holes', whose masses depend strongly on the functional and the U, and whose real carriers often hop as small polarons."}}, "run_times": {"this_property": ["r²SCAN+U single point with band energies, 5 runs (18 atoms, 75 k-points, spin-polarised): from 44 s (bands at 38 k-points) to 3.3 min (bands at 320 k-points) on 16 vCPUs, summing to 8.7 min.", "BoltzTraP2, band interpolation and Boltzmann transport (18 atoms, 8 bands, 23 irreducible k-points): 3 s on 4 vCPUs (Intel Xeon).", "Together these used 2.3 vCPU-hours."]}}